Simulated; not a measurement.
{"formula": "SrMoN3", "space_group": "P1", "property": "effective masses", "method": {"name": "r²SCAN without spin–orbit coupling or phonons, as the bare bands' conductivity masses, averaged over each edge's carriers at 300 K", "program": "The DFT code and BoltzTraP2 26.3.1"}, "notes": ["A carrier's mass is the harmonic mean over directions.", "The distance to the next band is the least at one k-point, among the states within 0.1 eV of the edge.", "Coordinates of k are in the reciprocal axes of the conventional cell."], "caution": "Some of these results are doubtful; see the notes after them.", "values": {"electron_mass_mₑ": 1.2, "electron_masses_by_direction_mₑ": {"at 18° from the normal to the bc plane": 0.59, "at 10° from [1−1−1]": 1.2, "at 12° from [01−1]": 22}, "electron_density_of_states_mass_mₑ": 2.1, "effective_density_of_conduction_states_at_300_K_per_cm3": 7.7e+19, "conduction_bottom_at": "Γ", "distance_to_the_next_conduction_band_eV": 1.15, "hole_mass_mₑ": 1.9, "hole_masses_by_direction_mₑ": {"at 19° from the normal to the bc plane": 1.1, "at 6° from [1−1−1]": 1.5, "at 3° from [01−1]": 34}, "hole_density_of_states_mass_mₑ": 6.4, "effective_density_of_valence_states_at_300_K_per_cm3": 4.1e+20, "valence_top_at": "near k = (0.32, 0.17, 0.17)", "distance_to_the_next_valence_band_eV": 0.54}, "structure": {"cell": {"a": 3.665, "b": 6.319, "c": 6.616, "alpha": 109.94, "beta": 96.42, "gamma": 90.7}, "sites": [["Sr", "1a", 0, 0, 0], ["Sr", "1a", 0.0637, 0.5366, 0.4672], ["Mo", "1a", 0.4763, 0.5125, 0.984], ["Mo", "1a", 0.5392, 0.037, 0.4802], ["N", "1a", 0.0642, 0.1056, 0.4229], ["N", "1a", 0.5127, 0.337, 0.1422], ["N", "1a", 0.5221, 0.8096, 0.1673], ["N", "1a", 0.5531, 0.8701, 0.6455], ["N", "1a", 0.6517, 0.3822, 0.6819], ["N", "1a", 0.9462, 0.4907, 0.8427]], "relaxed_in": "r²SCAN", "starting_structure": "a calculated one from the Alexandria database"}, "ground_state": {"method": "r²SCAN", "program": "dft", "energy_above_hull_meV_per_atom": 54, "magnetic_order": "none"}, "notes_on_the_results": {"notes": ["The gap of these bands, 0.83 eV, is well under HSE06's with spin–orbit coupling, 1.41, so their edges may be other states than the real ones, or have other shapes.", "The remaining notes are on the crystal's structure and ground state.", "Learned potentials relaxed some other structures of this formula and put them higher, and DFT didn't calculate them, so one may still be lower.", "At its size, the gap in r²SCAN is typically 20 to 40% too narrow, by our tests, and can be under half the real one."], "on_the_method": {"known_error": "These bands' gap is far from HSE06's, which our tests don't cover, and a light band's mass can then be off by a factor of two or more."}}, "run_times": {"this_property": ["r²SCAN single point with band energies, 5 runs (10 atoms, 180 k-points): from 11 s (bands at 199 k-points) to 15 s (bands at 320 k-points) on 16 vCPUs (AMD EPYC), summing to 63 s.", "r²SCAN single point with band energies (10 atoms, 180 k-points, bands at 1 k-point): 18 s on 4 vCPUs (AMD EPYC).", "BoltzTraP2, band interpolation and Boltzmann transport (10 atoms, 2 bands, 727 irreducible k-points): 13 s on 4 vCPUs (AMD EPYC).", "Together these used 19 vCPU-minutes."]}}